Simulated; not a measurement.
{"formula": "Ti3NbS8", "space_group": "R-3m", "property": "electric field gradients and quadrupole couplings", "method": {"name": "r²SCAN+rVV10", "program": "dft", "known_error": "In our tests on 74 crystals, 83 quadrupole couplings of various elements lay typically 10% from the measured ones, and within 25% four times in five, though small ones can be far off."}, "notes": ["The gradients are for atoms at rest. Vzz is the tensor's principal value of largest size. A coupling is the size of eQVzz/h, for the isotope's tabulated quadrupole moment Q (Stone, IAEA, INDC(NDS)-0833, 2021). A site's number counts its element's sites in the structure's order."], "caution": "Some of these results are doubtful; see the notes after them.", "structure": {"cell": {"a": 6.799, "c": 17.836}, "sites": [["Ti", "9d", 0.5, 0, 0.5], ["Nb", "3b", 0, 0, 0.5], ["S", "6c", 0, 0, 0.246], ["S", "18h", 0.1648, 0.8352, 0.0855]], "relaxed_in": "r²SCAN+rVV10", "starting_structure": "a calculated one from the Alexandria database"}, "values": {"sites": {"Ti": {"Vzz_1e21_V_per_m2": -2.43, "asymmetry": 0.45, "isotope": "49Ti", "quadrupole_coupling_size_MHz": 14.5, "highest_NQR_line_MHz": 3.04}, "Nb": {"Vzz_1e21_V_per_m2": -4.55, "asymmetry": 0.01, "Vzz_axis": "along c", "isotope": "93Nb", "quadrupole_coupling_size_MHz": 35.2, "highest_NQR_line_MHz": 5.87}, "S1": {"Vzz_1e21_V_per_m2": -1.57, "asymmetry": 0.01, "isotope": "33S", "quadrupole_coupling_size_MHz": 2.63, "highest_NQR_line_MHz": 1.31}, "S2": {"Vzz_1e21_V_per_m2": -1.57, "asymmetry": 0.3, "isotope": "33S", "quadrupole_coupling_size_MHz": 2.64, "highest_NQR_line_MHz": 1.34}}}, "ground_state": {"method": "r²SCAN+rVV10", "program": "dft", "energy_above_hull_meV_per_atom": 22, "magnetic_order": "none"}, "notes_on_the_results": {"notes": ["By Löwdin's projections, Nb's d orbitals hold 3.85 electrons, and dxy + dx²−y² − (dxz + dyz)/2 − dz² is −0.02, with z along the axis of Vzz. These counts move charge from anions to cations, so they compare only between sites with like neighbours, and to about 0.03 electron. A positive imbalance makes Vzz more positive, but uneven p orbitals, which aren't counted, often outweigh it.", "At Ti, S1 and S2, a coarser mesh of k-points may change the gradient by up to a quarter, or by 0.04 × 10²¹ V/m² where it is small.", "The remaining notes are on the crystal's structure and ground state.", "The crystal's relaxation began in space group C2/m with 12 atoms in the primitive cell, and ended within 0.03 Å of the higher symmetry of space group R-3m."]}, "run_times": {"this_property": ["r²SCAN+rVV10 single point with electric field gradients, 2 runs (12 atoms): 13 s (384 k-points) and 23 s (800 k-points) on 16 vCPUs (AMD EPYC).", "r²SCAN+rVV10 single point (12 atoms, 384 k-points): 20 s on 16 vCPUs (AMD EPYC).", "Together these used 15 vCPU-minutes."]}}